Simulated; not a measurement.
{"material": "amorphous B₂O₃ on 4H-SiC", "family": "amorphous insulators on GaN and silicon carbide", "design": {"channel": "4H-SiC", "host": "B", "guest": null, "share": 0.1, "nitrogen": 0}, "what": "one cell of amorphous B₂O₃", "formula": "B52O78", "method": "Quenched from the melt with the learned potential PET-MAD, which also gave the vibrations, and relaxed with its cell in r²SCAN (our DFT code). The gap with vibrations is from one snapshot, so its difference from the gap at rest is noisy. A gap is at Γ. It passes over one filled level for every 20 anions, and up to as many empty ones that are spread over fewer than ten atoms. The optical permittivity is from r²SCAN in VASP.", "check_against_measurements": {"summary": "Barriers for holes were compared with 18 photoemission values from three groups, mostly of simple oxides on GaN. A change of insulator within one group's values was 0.63 eV off, against 1.03 eV for predicting no change, but among the metal oxides alone it was hardly better than predicting no change. Barriers for electrons failed the same check (1.6 eV off, no better than no change), and oxynitrides, the interface's own dipole and the other properties are unchecked.", "properties": {"barrier for holes": {"bar": "missed, with an error in a change of 0.63 eV, where 0.5 was allowed and predicting no change gives 1.03", "least_change_taken_as_resolved": "0.65 eV"}}, "failed": {"barrier for electrons": "an error in a change of 1.63 eV, against a bar of 0.50 and 1.60 for predicting no change"}}, "known_limit": "Against 12 measured cases on GaN and SiC, ten of this method's conduction edges were within about 0.8 eV, as often high as low. MgO's was about 3 eV too low, and that of an oxide of Al and Ti 1.5 eV too high. So a change in the barrier for electrons between insulators was no better than predicting none.", "caveats": ["By our own rule, a cell is partly crystallised if its cations' strongest Bragg peak is over half a perfect crystal's. Glassy ones have 0.15 to 0.4 of it, and some lie between.", "The hybrid's gaps of these glasses can miss those of real films by about 2 eV either way. Silica's is 9.9 eV against a measured 8.9 (Afanas'ev and Stesmans, 2000), and MgO's barriers on GaN are 2.3 eV for holes and 0.1 for electrons, against a measured 1.2 and 2.8 (Supardan and colleagues, 2019)."], "quench_ps": 13.8, "partly_crystallised": false, "density_g_cm3": 1.376, "optical_permittivity_zz": 1.817, "gap_ev": {"r2scan": 6.724, "hse06": 7.681, "dielectric_dependent_pbe0": 11.41, "dielectric_dependent_pbe0_with_vibrations": 11.098}, "cations": {"B": {"anions_around": 2.981, "median_bond_angstrom": 1.367}}, "largest_force_left_ev_angstrom": 0.051, "structure_from_learned_potential": {"lattice_angstrom": [[12.755, 0.0, 0.0], [0.0, 12.755, 0.0], [0.0, 0.0, 12.755]], "sites_fractional": [["B", 0.7448, 0.1137, 0.9304], ["B", 0.2814, 0.6453, 0.2737], ["B", 0.0664, 0.4914, 0.9191], ["O", 0.8057, 0.0634, 0.0027], ["O", 0.6331, 0.254, 0.5592], ["B", 0.5397, 0.7392, 0.7582], ["B", 0.7648, 0.5536, 0.9194], ["O", 0.2746, 0.6593, 0.005], ["B", 0.1696, 0.1408, 0.0038], ["O", 0.4125, 0.9906, 0.0528], ["O", 0.0118, 0.4755, 0.83], ["B", 0.9962, 0.5587, 0.2328], ["O", 0.879, 0.2349, 0.8366], ["O", 0.6369, 0.8872, 0.3957], ["B", 0.7201, 0.6564, 0.5393], ["O", 0.8212, 0.2101, 0.6804], ["B", 0.2748, 0.2925, 0.9585], ["O", 0.6274, 0.7104, 0.0277], ["O", 0.1564, 0.5502, 0.9145], ["O", 0.8922, 0.3888, 0.7216], ["O", 0.6367, 0.5919, 0.5267], ["O", 0.4578, 0.3548, 0.1258], ["B", 0.7366, 0.4919, 0.2709], ["B", 0.7194, 0.2707, 0.4964], ["B", 0.9987, 0.7585, 0.7338], ["O", 0.0578, 0.7743, 0.8216], ["O", 0.0684, 0.1296, 0.0338], ["B", 0.3509, 0.0694, 0.0175], ["O", 0.7236, 0.7535, 0.4911], ["B", 0.7248, 0.2593, 0.0366], ["O", 0.42, 0.23, 0.4451], ["O", 0.7762, 0.6994, 0.2364], ["B", 0.4113, 0.8851, 0.0658], ["O", 0.007, 0.0165, 0.698], ["O", 0.7085, 0.3637, 0.0303], ["O", 0.5231, 0.0141, 0.7445], ["B", 0.0158, 0.0584, 0.0945], ["O", 0.2751, 0.3446, 0.0531], ["O", 0.6839, 0.1975, 0.958], ["O", 0.1876, 0.6139, 0.3175], ["O", 0.0329, 0.449, 0.0127], ["O", 0.1097, 0.9034, 0.9459], ["B", 0.3724, 0.5766, 0.4215], ["B", 0.4024, 0.1853, 0.5404], ["O", 0.7553, 0.0898, 0.8246], ["O", 0.5941, 0.7318, 0.2054], ["B", 0.8242, 0.7953, 0.2363], ["B", 0.2945, 0.7286, 0.0844], ["B", 0.4445, 0.318, 0.2288], ["B", 0.5722, 0.7612, 0.1056], ["B", 0.6746, 0.6652, 0.232], ["B", 0.1882, 0.5543, 0.4086], ["B", 0.2037, 0.5797, 0.0062], ["O", 0.7699, 0.4708, 0.3683], ["O", 0.9394, 0.6704, 0.7204], ["O", 0.7894, 0.2154, 0.111], ["O", 0.3737, 0.6213, 0.3228], ["O", 0.9253, 0.0923, 0.1408], ["O", 0.461, 0.5688, 0.4791], ["O", 0.697, 0.6266, 0.878], ["B", 0.8435, 0.6905, 0.6741], ["O", 0.8267, 0.5028, 0.8501], ["O", 0.1942, 0.2245, 0.9402], ["B", 0.8391, 0.1229, 0.088], ["B", 0.9107, 0.4571, 0.8038], ["O", 0.5135, 0.7263, 0.667], ["O", 0.7685, 0.5364, 0.0256], ["O", 0.3465, 0.0656, 0.7269], ["B", 0.8161, 0.1639, 0.7793], ["B", 0.6347, 0.7903, 0.4409], ["O", 0.5056, 0.8402, 0.0864], ["B", 0.2765, 0.1025, 0.6565], ["B", 0.9459, 0.9333, 0.6726], ["O", 0.7401, 0.2034, 0.4149], ["O", 0.0475, 0.9581, 0.1103], ["O", 0.2802, 0.5379, 0.4612], ["O", 0.9893, 0.8355, 0.6584], ["O", 0.2837, 0.707, 0.1875], ["B", 0.8716, 0.2884, 0.7397], ["O", 0.0365, 0.464, 0.1992], ["B", 0.6132, 0.0019, 0.6901], ["O", 0.4018, 0.1497, 0.9691], ["B", 0.6283, 0.6946, 0.9232], ["B", 0.7107, 0.9352, 0.335], ["O", 0.7765, 0.4413, 0.1859], ["B", 0.4098, 0.2137, 0.8824], ["B", 0.1142, 0.0067, 0.7122], ["O", 0.8407, 0.9485, 0.6637], ["O", 0.3533, 0.3056, 0.886], ["B", 0.8275, 0.424, 0.4453], ["O", 0.3222, 0.8281, 0.0548], ["O", 0.9878, 0.6336, 0.1567], ["B", 0.5926, 0.1625, 0.5928], ["B", 0.9979, 0.5107, 0.4146], ["O", 0.1763, 0.5323, 0.0986], ["B", 0.676, 0.1256, 0.379], ["O", 0.7196, 0.0416, 0.3322], ["B", 0.5467, 0.6314, 0.4823], ["O", 0.664, 0.9087, 0.7019], ["O", 0.7809, 0.8846, 0.2729], ["O", 0.4838, 0.1546, 0.6057], ["O", 0.7784, 0.3566, 0.5114], ["B", 0.451, 0.0949, 0.7417], ["O", 0.5175, 0.2826, 0.2954], ["O", 0.5589, 0.7483, 0.8591], ["B", 0.1078, 0.8668, 0.8464], ["O", 0.5686, 0.1327, 0.3907], ["O", 0.9216, 0.8055, 0.1941], ["O", 0.9295, 0.4477, 0.4658], ["O", 0.9654, 0.5737, 0.3329], ["O", 0.0992, 0.5119, 0.4486], ["B", 0.5023, 0.2158, 0.3793], ["O", 0.6558, 0.5638, 0.2572], ["O", 0.245, 0.0713, 0.0368], ["O", 0.7847, 0.7741, 0.7087], ["B", 0.0827, 0.4787, 0.1031], ["O", 0.1728, 0.079, 0.662], ["O", 0.0597, 0.7773, 0.0733], ["B", 0.0723, 0.8795, 0.0432], ["O", 0.3344, 0.3149, 0.2337], ["B", 0.3483, 0.3429, 0.1284], ["O", 0.6495, 0.0772, 0.6209], ["O", 0.469, 0.1861, 0.7996], ["B", 0.752, 0.447, 0.0817], ["O", 0.3038, 0.1657, 0.5728], ["O", 0.8042, 0.6259, 0.5995], ["B", 0.9886, 0.7392, 0.145], ["B", 0.7644, 0.877, 0.6877], ["O", 0.5468, 0.7299, 0.4372], ["O", 0.1556, 0.9284, 0.772]]}, "structure_after_r2scan": {"lattice_angstrom": [[12.664, -0.21, 0.101], [-0.21, 13.03, 0.572], [0.101, 0.572, 13.264]], "sites_fractional": [["B", 0.7717, 0.1139, 0.9458], ["B", 0.2825, 0.6361, 0.2486], ["B", 0.0444, 0.514, 0.9011], ["O", 0.8512, 0.0757, 0.005], ["O", 0.6104, 0.2495, 0.55], ["B", 0.5229, 0.7123, 0.7729], ["B", 0.7478, 0.5277, 0.933], ["O", 0.2556, 0.6774, 0.9806], ["B", 0.2471, 0.1558, 0.0549], ["O", 0.4529, 0.9656, 0.0345], ["O", 0.9925, 0.4951, 0.8155], ["B", 0.9915, 0.5677, 0.2147], ["O", 0.8818, 0.2455, 0.8311], ["O", 0.6663, 0.875, 0.3917], ["B", 0.6863, 0.6595, 0.5799], ["O", 0.7933, 0.2294, 0.6957], ["B", 0.3714, 0.3085, 0.9847], ["O", 0.6423, 0.702, 0.0196], ["O", 0.1329, 0.5779, 0.8946], ["O", 0.8649, 0.4063, 0.7251], ["O", 0.6156, 0.5906, 0.5447], ["O", 0.4668, 0.2493, 0.1638], ["B", 0.731, 0.502, 0.2653], ["B", 0.7096, 0.2666, 0.5059], ["B", 0.9415, 0.7837, 0.7617], ["O", 0.0046, 0.8121, 0.8375], ["O", 0.1446, 0.1517, 0.0876], ["B", 0.3969, 0.0508, 0.0059], ["O", 0.7041, 0.7556, 0.5284], ["B", 0.7367, 0.2399, 0.0565], ["O", 0.4326, 0.1646, 0.4025], ["O", 0.7924, 0.7244, 0.2799], ["B", 0.4236, 0.8645, 0.0514], ["O", 0.9566, 0.0267, 0.6532], ["O", 0.6918, 0.3312, 0.0665], ["O", 0.4558, 0.0116, 0.7378], ["B", 0.0676, 0.0769, 0.1053], ["O", 0.4144, 0.3868, 0.0382], ["O", 0.7024, 0.182, 0.9803], ["O", 0.1875, 0.5972, 0.2909], ["O", 0.0079, 0.4695, 0.9939], ["O", 0.0897, 0.9381, 0.9303], ["B", 0.3713, 0.5736, 0.398], ["B", 0.3904, 0.1424, 0.497], ["O", 0.7658, 0.0936, 0.8445], ["O", 0.6448, 0.7628, 0.1795], ["B", 0.8565, 0.8111, 0.2679], ["B", 0.2874, 0.7299, 0.0605], ["B", 0.5232, 0.2996, 0.2359], ["B", 0.5925, 0.7542, 0.0916], ["B", 0.7067, 0.6914, 0.2294], ["B", 0.1855, 0.5407, 0.3842], ["B", 0.1848, 0.5969, 0.9817], ["O", 0.7578, 0.4886, 0.3634], ["O", 0.881, 0.6943, 0.7714], ["O", 0.8193, 0.2073, 0.1153], ["O", 0.3741, 0.623, 0.3018], ["O", 0.9714, 0.1106, 0.1347], ["O", 0.458, 0.5655, 0.4567], ["O", 0.6839, 0.6008, 0.8869], ["B", 0.7852, 0.7057, 0.7234], ["O", 0.8133, 0.4789, 0.8738], ["O", 0.2871, 0.2525, 0.0259], ["B", 0.881, 0.1294, 0.0868], ["B", 0.8903, 0.4628, 0.8061], ["O", 0.5035, 0.7126, 0.6833], ["O", 0.7424, 0.5061, 0.0355], ["O", 0.2882, 0.0699, 0.6888], ["B", 0.811, 0.1755, 0.7892], ["B", 0.6437, 0.7839, 0.4459], ["O", 0.497, 0.7937, 0.0768], ["B", 0.2369, 0.0813, 0.6006], ["B", 0.8895, 0.9435, 0.6643], ["O", 0.7578, 0.1893, 0.4606], ["O", 0.0822, 0.975, 0.0997], ["O", 0.2774, 0.5291, 0.4366], ["O", 0.9298, 0.8463, 0.674], ["O", 0.2848, 0.6897, 0.1576], ["B", 0.8514, 0.305, 0.7431], ["O", 0.0136, 0.4779, 0.1729], ["B", 0.559, 0.0095, 0.7108], ["O", 0.4374, 0.1141, 0.9277], ["B", 0.622, 0.671, 0.9275], ["B", 0.7592, 0.93, 0.373], ["O", 0.747, 0.4252, 0.2029], ["B", 0.4179, 0.1968, 0.8609], ["B", 0.0635, 0.0147, 0.6698], ["O", 0.7832, 0.9563, 0.6684], ["O", 0.414, 0.2938, 0.8933], ["B", 0.8105, 0.4296, 0.435], ["O", 0.3222, 0.8305, 0.0384], ["O", 0.9894, 0.6542, 0.1489], ["B", 0.5608, 0.164, 0.5947], ["B", 0.9919, 0.5015, 0.3946], ["O", 0.1603, 0.5373, 0.07], ["B", 0.7123, 0.1045, 0.4241], ["O", 0.7746, 0.0272, 0.4017], ["B", 0.5443, 0.6256, 0.4735], ["O", 0.6104, 0.9213, 0.7373], ["O", 0.8426, 0.8941, 0.3215], ["O", 0.4528, 0.1473, 0.5808], ["O", 0.7539, 0.362, 0.4999], ["B", 0.3887, 0.0923, 0.7192], ["O", 0.5742, 0.2572, 0.3156], ["O", 0.5397, 0.7113, 0.8705], ["B", 0.0634, 0.9028, 0.8402], ["O", 0.6043, 0.0977, 0.4091], ["O", 0.9402, 0.8193, 0.2013], ["O", 0.9167, 0.4434, 0.45], ["O", 0.965, 0.5675, 0.3136], ["O", 0.0944, 0.4956, 0.4253], ["B", 0.5375, 0.1723, 0.3765], ["O", 0.6825, 0.5895, 0.2283], ["O", 0.3041, 0.0688, 0.0548], ["O", 0.726, 0.7883, 0.7437], ["B", 0.0607, 0.4921, 0.0789], ["O", 0.1309, 0.0599, 0.5974], ["O", 0.0537, 0.8033, 0.0608], ["B", 0.0743, 0.9052, 0.0305], ["O", 0.5132, 0.4028, 0.1984], ["B", 0.4589, 0.3528, 0.1245], ["O", 0.6099, 0.0918, 0.6553], ["O", 0.4051, 0.1849, 0.762], ["B", 0.7289, 0.4217, 0.1024], ["O", 0.2867, 0.115, 0.5099], ["O", 0.7477, 0.6351, 0.6621], ["B", 0.9934, 0.7589, 0.1406], ["B", 0.7081, 0.8889, 0.7137], ["O", 0.5611, 0.7212, 0.4208], ["O", 0.0974, 0.9617, 0.7552]]}, "run_times": ["r²SCAN and HSE06 on the channel's crystal in our DFT code (8 atoms): 8 s on 16 vCPUs (Intel Xeon).", "melt, quench and vibrations of the glass with PET-MAD, 6 runs (130 atoms): 1,594 to 1,760 s each on 4 vCPUs (Intel Xeon).", "r²SCAN relaxation of the glass in our DFT code, 6 runs (130 atoms): 505 to 1,236 s each on 16 vCPUs (AMD EPYC, Intel Xeon).", "levels of the glass in our DFT code, once with HSE06 and twice with dielectric-dependent PBE0, 6 runs (130 atoms): 222 to 370 s each on 16 vCPUs (AMD EPYC, Intel Xeon).", "melt and quench of the insulator on the channel with PET-MAD, 10 runs (305 atoms): 872 to 2,175 s each on 16 vCPUs (AMD EPYC, Intel Xeon).", "r²SCAN relaxation of the stack in our DFT code, 10 runs (401 atoms): 221 to 956 s each on 16 vCPUs (AMD EPYC, Intel Xeon)."]}